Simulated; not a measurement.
{"formula": "La2PdGe3", "space_group": "Pmm2", "property": "orbital make-up of the electronic states", "method": {"name": "r²SCAN, with Löwdin's projections of the states", "program": "our DFT code", "known_error": "In our tests on 61 crystals, our DFT code and VASP agreed within 0.05 eV on a centre and 1 point on a share nine times in ten, but another choice of orbitals often changes a share by 10 to 60% of itself, and typically moves a centre by 0.1 eV, or by 0.3 for an early metal's d and 0.7 for a metal's p."}, "notes": ["Our DFT code projects the states on free atoms' orbitals, made orthogonal by Löwdin's method, and our own script averages over energy, so counts and shares are approximate.", "A shell's centre is the mean energy of the middle 80% of its filled states, over all its element's atoms, and its marks are the means around their 10% and 90% points. Its count includes its share of the bonds, so a formally empty shell has one too.", "Energies are from the Fermi level, and states are counted down to −12 eV, or −17 for La 5d, Ge 4s and Ge 4p. A shell may have gaps between its marks, so its centre is a mean and needn't be a level. Weight in a distant band can pull a mark far out, and the centre too.", "Densities of states are of both spins, and are converged to about 5%, except beside narrow peaks and in dips. Those at the Fermi level are averaged over about 0.1 eV, so beside a steep edge they take in its tail.", "The rest of the states lies in shells that aren't named, such as most elements' outer s, or in no orbital, as between the atoms. Most metals' empty p shells aren't projected on, so their neighbours' counts and shares take in part of that weight.", "The d shell of La is wide enough to take in part of the neighbours' states, so its weight in the filled states and at the Fermi level can be too high.", "The f shell of La is empty in the free atom, so its count is mixed in from other states, and its weight in the filled states and at the Fermi level depends much on the projection."], "values": {"filled_shells": {"La 5d": {"electrons_per_atom": 2.0, "centre_eV": -2.42, "lower_mark_eV": -7.7, "upper_mark_eV": -0.5}, "La 4f": {"electrons_per_atom": 0.2, "centre_eV": -1.77, "lower_mark_eV": -5.2, "upper_mark_eV": -0.3}, "Pd 4d": {"electrons_per_atom": 9.3, "centre_eV": -3.49, "lower_mark_eV": -4.5, "upper_mark_eV": -2.0}, "Ge 4s": {"electrons_per_atom": 1.3, "centre_eV": -8.78, "lower_mark_eV": -10.8, "upper_mark_eV": -4.1}, "Ge 4p": {"electrons_per_atom": 2.8, "centre_eV": -2.83, "lower_mark_eV": -6.5, "upper_mark_eV": -0.8}}, "states_at_the_fermi_level_per_eV_per_atom": 0.32, "mean_states_per_eV_per_atom_in_ranges_from_the_fermi_level": {"−1.5 to 0 eV": 0.53, "−0.3 to 0 eV": 0.29, "0 to 0.3 eV": 0.4, "0 to 1.5 eV": 0.54}, "shares_at_the_fermi_level_percent": {"La 5d": 50, "Ge 4p": 27, "Pd 4d": 7, "La 4f": 6, "Ge 4s": 5, "the rest": 5}, "states_at_the_fermi_level_per_eV_per_atom_of_its_element": {"La 5d": 0.48, "La 4f": 0.059, "Pd 4d": 0.13, "Ge 4s": 0.031, "Ge 4p": 0.17}}, "structure": {"cell": {"a": 4.29, "b": 4.42, "c": 7.366}, "sites": [["La", "1a", 0, 0, 0], ["La", "1b", 0, 0.5, 0.5016], ["Pd", "1c", 0.5, 0, 0.3292], ["Ge", "1c", 0.5, 0, 0.6642], ["Ge", "1d", 0.5, 0.5, 0.1738], ["Ge", "1d", 0.5, 0.5, 0.8345]], "relaxed_in": "r²SCAN", "starting_structure": "a guess, made by putting other elements into another crystal's structure, and relaxing or resizing it with learned potentials"}, "ground_state": {"method": "r²SCAN", "program": "our DFT code", "energy_above_hull_meV_per_atom": 27, "magnetic_order": "none"}, "notes_on_the_results": {"notes": ["Within 1.5 eV of the Fermi level the density of states, per eV and atom and averaged over about 0.1 eV, is highest (0.93) at +1.40 eV. Within 1.5 eV of the Fermi level it is lowest (0.28) at −0.15 eV.", "The remaining notes are on the crystal's structure and ground state.", "The crystal lies 27 meV per atom above another structure of this formula, one from Alexandria in space group Fmmm."]}, "run_times": {"this_property": ["Our DFT code, r²SCAN single point with density of states (6 atoms, 320 k-points, 2,025-point k-mesh for the density of states): 48 s on 16 vCPUs (Intel Xeon)."]}}